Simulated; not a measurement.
{"formula": "PdPt5Cu6", "space_group": "P2/m", "property": "optical response and colour of a metal", "method": {"name": "r²SCAN", "program": "dft", "known_error": "In our tests on 21 metals, its reflectance near 633 nm missed the measured one by 4 percentage points in the median, but by 19 to 28 in copper, TiN and AuAl₂, and in an earlier test by 38 in VN."}, "notes": ["The spectrum is that of independent particles, without local fields or spin–orbit coupling. The free electrons' damping isn't calculated, but taken as 0.1 eV. The transitions between bands are smeared by 0.1 eV, and their lifetimes, which would smooth peaks and dips, are left out.", "A reflectance is a flat surface's at normal incidence, and the colour is that of its mirror reflection in daylight. They and ε are means over polarisations. The film is free-standing and has that mean ε, and the sunlight is AM1.5G. The sphere is far smaller than the wavelength, and a value for a range is a mean over photon energy.", "r²SCAN puts the filled d bands of Cu too high, so any transitions from them begin too low, in a true metal by some tenths of an eV.", "The lowest plasmon is taken as the first energy at which ε₁ rises through zero with an ε₂ under 2, or under 5 if that zero is sharp."], "structure": {"cell": {"a": 4.491, "b": 5.502, "c": 6.551, "beta": 94.93}, "sites": [["Pd", "1a", 0, 0, 0], ["Pt", "1b", 0, 0.5, 0], ["Pt", "2m", 0.3388, 0, 0.6686], ["Pt", "2n", 0.3368, 0.5, 0.669], ["Cu", "2j", 0.5, 0.2503, 0], ["Cu", "4o", 0.1626, 0.2504, 0.3349]], "relaxed_in": "r²SCAN", "starting_structure": "a calculated one from the Alexandria database"}, "values": {"unscreened_plasma_energy_of_free_electrons_eV": 6.24, "least_unscreened_plasma_energy_over_polarisations_eV": 5.82, "polarisation_of_plasmon_and_onset": "in the direction in which the crystal conducts best", "lowest_plasmon_eV": null, "interband_onset_eV": null, "reflectance_percent": {"450 nm": 54, "550 nm": 61, "633 nm": 67, "650 nm": 68}, "permittivity_at_633_nm": {"ε1": -12, "ε2": 17}, "interband_ε2": {"0.5 eV": 54, "0.75 eV": 42, "1 eV": 33, "1.25 eV": 29, "1.5 eV": 23, "2 eV": 16, "3 eV": 13, "5 eV": 4.7}, "plasmonic_quality_−ε1/ε2_at_633_nm": 0.69, "colour_CIELAB": {"L*": 83, "a*": 3, "b*": 7, "C*": 7}, "sunlight_absorbed_by_an_opaque_piece_percent": 30, "daylight_through_a_10_nm_film_percent": 28, "width_of_hyperbolic_range_eV": 0.0, "absorption_of_a_small_sphere_in_water_um2_per_um3": {"400 to 700 nm": 18, "700 to 1350 nm": 3.8}, "mean_interband_ε2_from_800_to_2500_nm": 35}, "ground_state": {"method": "r²SCAN", "program": "dft", "energy_above_hull_meV_per_atom": 25, "magnetic_order": "none"}, "notes_on_the_results": {"notes": ["The free electrons' plasma energy is 6.24 eV (6.5 at 30° from c, 6.4 along b and 5.8 at 35° from a). The plasmon is given for light polarised in the direction in which the crystal conducts best. That polarisation's ε₁ first rises through zero at 5.32 eV, but with an ε₂ of 5.0 that is too damped to count as a plasmon. That polarisation has no plasmon up to 24 eV.", "For light polarised in the direction in which the crystal conducts best, the ε₂ of the transitions between bands is already over 1 at 0.3 eV, the lowest energy that is looked at, so no onset is given.", "At 633 nm, depending on the polarisation, the reflectance runs from 65 to 70%, a contrast of 5 points.", "The absorption of a small sphere of it in water has no strong, clear peak between 0.5 and 5 eV, but rises to 88 μm² per μm³ by 5 eV. The sphere's plasmon needs ε₁ near −3.5 and a small ε₂.", "From 5.33 eV to 5.87 eV, ε₁ is negative for one polarisation and positive for another, and that is the widest of several such stretches. But to count as hyperbolic it has to be larger in size than ε₂ in both, and no such range is 0.05 eV wide. Within that stretch it comes nearest at 5.73 eV, where ε is −0.53 + 5.8i at 31° from c and 0.47 + 5.0i at 36° from a."]}, "run_times": {"this_property": ["r²SCAN single point with independent-particle optics (12 atoms, 360 k-points, 180-point k-mesh for the optics, 196 bands, k·p interpolation between the k-points): 1.9 min on 16 vCPUs (AMD EPYC)."]}}